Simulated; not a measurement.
{"formula": "CsKBiO3", "space_group": "C2/c", "property": "orbital make-up of the electronic states", "method": {"name": "r²SCAN, with Löwdin's projections of the states", "program": "our DFT code", "known_error": "In our tests on 61 crystals, our DFT code and VASP agreed within 0.05 eV on a centre and 1 point on a share nine times in ten, but another choice of orbitals often changes a share by 10 to 60% of itself, and typically moves a centre by 0.1 eV, or by 0.3 for an early metal's d and 0.7 for a metal's p."}, "notes": ["Our DFT code projects the states on free atoms' orbitals, made orthogonal by Löwdin's method, and our own script averages over energy, so counts and shares are approximate.", "A shell's centre is the mean energy of the middle 80% of its filled states, over all its element's atoms, and its marks are the means around their 10% and 90% points. Its count includes its share of the bonds, so a formally empty shell has one too.", "What a shell has below the lowest energy that is counted, as in the 2s bands of N, O and F, is left out, so its count can be short.", "Densities of states are of both spins, and are converged to about 5%, except beside narrow peaks and in dips. Those at the Fermi level are averaged over about 0.1 eV, so beside a steep edge they take in its tail.", "The empty d shells of Cs and K aren't projected on, though those of Ca, Sr and Ba are. So the other atoms' figures take in part of that weight, and can read up to about a fifth higher than they would beside one of those three.", "The rest of the states lies in shells that aren't named, such as most elements' outer s, or in no orbital, as between the atoms. Most metals' empty p shells aren't projected on, so their neighbours' counts and shares take in part of that weight.", "These states are calculated without spin–orbit coupling, which would split Bi 6p and Cs 5p."], "caution": "The crystal's structure or ground state is in some doubt; see the notes after the results.", "values": {"filled_shells": {"Cs 5p": {"electrons_per_atom": 5.9, "centre_eV": -9.25, "lower_mark_eV": -9.5, "upper_mark_eV": -9.0}, "K 3p": {"electrons_per_atom": 5.9, "centre_eV": -13.77, "lower_mark_eV": -13.9, "upper_mark_eV": -13.7}, "Bi 6s": {"electrons_per_atom": 1.4, "centre_eV": -9.62, "lower_mark_eV": -10.9, "upper_mark_eV": -2.5}, "Bi 6p": {"electrons_per_atom": 1.3, "centre_eV": -4.8, "lower_mark_eV": -5.8, "upper_mark_eV": -3.7}, "O 2p": {"electrons_per_atom": 5.1, "centre_eV": -3.17, "lower_mark_eV": -5.5, "upper_mark_eV": -2.0}}, "states_at_the_fermi_level_per_eV_per_atom": 0.18, "mean_states_per_eV_per_atom_in_ranges_from_the_fermi_level": {"−1.5 to 0 eV": 0.11, "−0.3 to 0 eV": 0.16, "0 to 0.3 eV": 0.31, "0 to 1.5 eV": 0.11}, "shares_at_the_fermi_level_percent": {"O 2p": 69, "Bi 6s": 23, "Bi 6p": 1, "the rest": 7}, "states_at_the_fermi_level_per_eV_per_atom_of_its_element": {"Bi 6s": 0.26, "Bi 6p": 0.007, "O 2p": 0.25}}, "structure": {"cell": {"a": 6.534, "b": 12.763, "c": 6.364, "beta": 97.48}, "sites": [["Cs", "4e", 0, 0.2536, 0.25], ["K", "4e", 0, 0.5805, 0.25], ["Bi", "4e", 0, 0.9442, 0.25], ["O", "4e", 0, 0.7827, 0.25], ["O", "8f", 0.2057, 0.0264, 0.4978]], "relaxed_in": "r²SCAN", "starting_structure": "a calculated one from the Alexandria database"}, "ground_state": {"method": "r²SCAN", "program": "our DFT code", "energy_above_hull_meV_per_atom": 69, "magnetic_order": "none"}, "notes_on_the_results": {"notes": ["Energies are from the Fermi level, and states are counted down to −12 eV, or −17 for Cs 5p, K 3p and Bi 6s. A shell may have gaps between its marks, so its centre is a mean and needn't be a level. Weight in a distant band can pull a mark far out, and the centre too.", "Within 1.5 eV of the Fermi level the density of states, per eV and atom and averaged over about 0.1 eV, is highest (0.51) at +0.30 eV. It stays above half of that from +0.12 to +0.42 eV. Within 1.5 eV of the Fermi level it is lowest (0.000) at +1.30 eV.", "The remaining notes are on the crystal's structure and ground state.", "The ground state's bands, in r²SCAN, touch or overlap only slightly, and that functional can close a real gap."]}, "run_times": {"this_property": ["Our DFT code, r²SCAN single point with density of states (12 atoms, 6×6×6 k-mesh, 1,584-point k-mesh for the density of states): 66 s on 16 vCPUs (Intel Xeon)."]}}